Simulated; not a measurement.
{"formula": "GaPSeS3", "space_group": "P1", "property": "infrared spectrum", "method": {"name": "r²SCAN, from the harmonic vibrations at Γ and the Born charges", "program": "dft", "known_error": "In our tests of r²SCAN on 200 measured infrared and Raman lines of 41 crystals, half of the frequencies were within 1.6% and nine in ten within 7%, soft ones worst, but no intensity was compared with a measurement."}, "notes": ["By symmetry, the optical modes are 15A, seen in both Raman and infrared spectra.", "Only a few kinds of bond are examined in naming a mode's motion, so it may also stretch others.", "The lines are at their harmonic, transverse frequencies. Stability away from Γ wasn't calculated. Intensities are areas, averaged over directions and for a mole of the formula as it's written. A relative one has the largest as 100. Only the main shares of the kinetic energy are given.", "The remaining notes are on the crystal's structure and ground state.", "The gap in r²SCAN is typically 20 to 30% too narrow, by our tests."], "caution": "Some of these results are doubtful; see the notes after them.", "structure": {"cell": {"a": 5.611, "b": 5.718, "c": 5.937, "alpha": 117.49, "beta": 118.06, "gamma": 90.1}, "sites": [["Ga", "1a", 0, 0, 0], ["P", "1a", 0.2567, 0.7616, 0.5057], ["Se", "1a", 0.8854, 0.4092, 0.2509], ["S", "1a", 0.1543, 0.0935, 0.7446], ["S", "1a", 0.3552, 0.8577, 0.2605], ["S", "1a", 0.5937, 0.6569, 0.7444]], "relaxed_in": "r²SCAN", "starting_structure": "a calculated one from the Open Quantum Materials Database"}, "values": {"infrared_active_lines": 15, "strongest_line_cm-1": 537, "its_intensity_km_per_mol": 449, "total_intensity_km_per_mol": 2108, "highest_polar_longitudinal_frequency_cm-1": 566, "lines": [{"frequency_cm-1": 77, "symmetry": "A", "relative_intensity": 2, "raman_active": true, "kinetic_energy": "Se 55%, S 30%"}, {"frequency_cm-1": 100, "symmetry": "A", "relative_intensity": 4, "raman_active": true, "kinetic_energy": "S 81%"}, {"frequency_cm-1": 135, "symmetry": "A", "relative_intensity": 14, "raman_active": true, "kinetic_energy": "S 46%, Ga 33%, Se 19%"}, {"frequency_cm-1": 159, "symmetry": "A", "relative_intensity": 16, "raman_active": true, "kinetic_energy": "S 76%, Ga 22%"}, {"frequency_cm-1": 170, "symmetry": "A", "relative_intensity": 9, "raman_active": true, "kinetic_energy": "Ga 34%, Se 31%, S 27%"}, {"frequency_cm-1": 191, "symmetry": "A", "relative_intensity": 9, "raman_active": true, "kinetic_energy": "S 47%, Ga 28%, P 23%"}, {"frequency_cm-1": 225, "symmetry": "A", "relative_intensity": 7, "raman_active": true, "kinetic_energy": "Se 48%, S 33%, Ga 15%"}, {"frequency_cm-1": 240, "symmetry": "A", "relative_intensity": 5, "raman_active": true, "kinetic_energy": "S 46%, P 19%, Se 18%"}, {"frequency_cm-1": 298, "symmetry": "A", "relative_intensity": 25, "raman_active": true, "kinetic_energy": "S 71%"}, {"frequency_cm-1": 331, "symmetry": "A", "relative_intensity": 30, "raman_active": true, "kinetic_energy": "S 72%, Ga 16%"}, {"frequency_cm-1": 347, "symmetry": "A", "relative_intensity": 47, "raman_active": true, "kinetic_energy": "S 78%, Ga 19%"}, {"frequency_cm-1": 369, "symmetry": "A", "relative_intensity": 24, "raman_active": true, "kinetic_energy": "S 71%, P 17%"}, {"frequency_cm-1": 469, "symmetry": "A", "relative_intensity": 81, "raman_active": true, "kinetic_energy": "P 56%, S 40%", "motion": "stretches P–S"}, {"frequency_cm-1": 520, "symmetry": "A", "relative_intensity": 96, "raman_active": true, "kinetic_energy": "P 60%, S 39%", "motion": "stretches P–S"}, {"frequency_cm-1": 537, "symmetry": "A", "relative_intensity": 100, "raman_active": true, "kinetic_energy": "P 61%, S 38%", "motion": "stretches P–S"}]}, "ground_state": {"method": "r²SCAN", "program": "dft", "energy_above_hull_meV_per_atom": 3, "magnetic_order": "none"}, "notes_on_the_results": {"notes": ["The second strongest line, at 520 cm⁻¹, is 96% as strong as the strongest, so a small error could make them change places.", "The Born charges, as means over directions and each element's atoms, are 2.80 for Ga, 2.94 for P, −1.14 for Se and −1.53 for S. A line's dipole needn't follow from the mean Born charges, since their principal values run from −1.97 to −0.69 for Se and from −2.57 to −0.89 for S."]}, "run_times": {"this_property": ["r²SCAN DFPT Γ-point phonons, permittivity and Born charges with their ground state (6 atoms, 120 k-points, further k-points of its own for the field's response): 30 s on 16 vCPUs (AMD EPYC)."]}}